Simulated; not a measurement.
{"formula": "IrSn2", "space_group": "Fm-3m", "property": "surface energy and work function", "of": {"face": "(1 0 0)", "termination": "half a plane of Ir, with 2 Sn at 1.59 Å beneath it as cut"}, "method": {"name": "r²SCAN on a slab", "program": "dft", "known_error": "In our r²SCAN tests, work functions were 0.2 eV too low on average and up to 0.7 (37 faces of 16 crystals), and five elements' mean surface energies within 21% of measurement; compounds' are untested."}, "notes": ["The surface stress is rough: in our test on one face of a metal, it went from 0.8 to 1.9 N/m with the mesh and the thickness.", "The cut leaves half of one plane on each side, and a face that ends in a whole plane can have very different values.", "The cut breaks 19.7 Ir–Sn (2.76 Å) and 9.9 Sn–Sn (3.18 Å) bonds per nm², for the two new faces together.", "The slab is bare and stoichiometric. A learned potential (PET-OMat) chose its cut and starting positions, from which r²SCAN relaxed it. A reconstruction may have been missed, and no other thickness was tried.", "The values leave out spin–orbit coupling."], "caution": "The crystal's structure or ground state is in some doubt; see the notes after the results.", "values": {"surface_energy_J_per_m2": 1.38, "work_function_eV": 4.57, "tensile_surface_stress_averaged_over_directions_N_per_m": -0.4, "outer_atoms_move_out_from_slab_middle_A": {"Ir": -0.4}}, "structure": {"cell": {"a": 6.367}, "sites": [["Ir", "4a", 0, 0, 0], ["Sn", "8c", 0.25, 0.25, 0.25]], "relaxed_in": "r²SCAN", "starting_structure": "a measured one from the Crystallography Open Database", "slab": {"atoms": 30, "thickness_A": 15.9, "surface_cell": {"a": 6.37, "b": 6.37, "gamma": 90.0}}}, "ground_state": {"method": "r²SCAN", "program": "dft", "energy_above_hull_meV_per_atom": 0, "magnetic_order": "none"}, "notes_on_the_results": {"notes": ["Another cut of this face gives 1.35 J/m².", "The remaining notes are on the crystal's structure and ground state.", "Learned potentials relaxed some other structures of this formula and put them higher, and DFT didn't calculate them, so one may still be lower."]}, "run_times": {"this_property": ["The learned potential PET-OMat, first guess at the structure, which DFT may not use (3 atoms): 8 s on 4 vCPUs (AMD EPYC).", "The learned potential PET-OMat, screening and relaxations of candidate slabs, 3 runs (at most 112 atoms): from 29 s (1 face) to 85 s (8 faces) on 16 vCPUs, summing to 2.6 min.", "r²SCAN relaxation in a fixed cell, 5 runs (cell with vacuum): from 21 s (12 atoms, 64 k-points, 3 steps) to 7.4 min (42 atoms, 24 k-points, 4 steps) on 16 vCPUs (AMD EPYC), summing to 19 min.", "r²SCAN single point, 5 runs: from 26 s (12 atoms, 144 k-points, cell with vacuum) to 69 s (6 atoms, 1,701 k-points) on 4 vCPUs (Intel Xeon), summing to 3.8 min.", "r²SCAN single point, 5 runs: from 43 s (15 atoms, 144 k-points, cell with vacuum) to 3.6 min (42 atoms, 60 k-points, cell with vacuum) on 16 vCPUs (AMD EPYC), summing to 7.5 min.", "Together these used 7.9 vCPU-hours.", "These runs were for 5 cuts of its faces together."]}}